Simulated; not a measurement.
{"formula": "Ag3AsS4", "space_group": "P-43n", "property": "surface energy and band edges", "of": {"face": "(1 1 0)", "termination": "half a plane of Ag, with S at 0.70 Å beneath it as cut"}, "method": {"name": "r²SCAN on a slab", "program": "dft"}, "notes": ["The cut leaves half of one plane on each side, and a face that ends in a whole plane can have very different values.", "The cut breaks 11.5 Ag–S (2.62 Å) bonds per nm², for the two new faces together.", "The slab is bare and stoichiometric. A learned potential (PET-OMat) chose its cut and starting positions, from which r²SCAN relaxed it, with its middle held.", "The remaining notes are on the crystal's structure and ground state.", "r²SCAN puts Cu's and Ag's filled d levels too high, so such a compound's gap is typically 0.6 to 1.1 eV too narrow, and can close."], "caution": "Some of these results are doubtful; see the notes after them.", "structure": {"cell": {"a": 7.022}, "sites": [["Ag", "6c", 0.25, 0.5, 0], ["As", "2a", 0, 0, 0], ["S", "8e", 0.18, 0.18, 0.18]], "relaxed_in": "r²SCAN", "starting_structure": "a calculated one from the Open Quantum Materials Database", "slab": {"atoms": 96, "thickness_A": 14.9, "surface_cell": {"a": 9.93, "b": 14.04, "gamma": 90.0}}}, "values": {"surface_energy_J_per_m2": null, "ionisation_energy_eV": null, "electron_affinity_eV": null}, "ground_state": {"method": "r²SCAN", "program": "dft", "energy_above_hull_meV_per_atom": 34, "magnetic_order": "none"}, "notes_on_the_results": {"notes": ["More than 3.5 Å below the face, neighbouring atoms move 0.6 Å against each other as the slab relaxes, so it may no longer be a piece of this crystal. So its figures are unreliable, and none is given as a value.", "The remaining notes are on the crystal's structure and ground state.", "The crystal lies 34 meV per atom above another structure of this formula, a measured one (COD 1509825) in space group Pmn2_1."], "on_the_method": {"known_error": "None applies, since it gives no value."}}, "run_times": {"this_property": ["The learned potential PET-OMat, first guess at the structure, which DFT may not use (16 atoms): 8 s on 4 vCPUs (Intel Xeon).", "The learned potential PET-OMat, screening and relaxations of candidate slabs, 3 runs (at most 128 atoms): from 3.6 min (1 face) to 9.9 min (8 faces) on 16 vCPUs, summing to 19 min.", "r²SCAN single point, 19 runs: from 19 s (64 atoms, 6 k-points, cell with vacuum) to 12 min (192 atoms, 16 k-points, cell with vacuum) on 16 vCPUs, summing to 56 min.", "r²SCAN single point, 4 runs: from 19 s (16 atoms, 80 k-points) to 1.8 min (32 atoms, 42 k-points) on 4 vCPUs, summing to 4.0 min.", "r²SCAN relaxation in a fixed cell, 10 runs (cell with vacuum): from 60 s (64 atoms, 8 k-points, 5 steps) to 32 min (192 atoms, 9 k-points, 14 steps) on 16 vCPUs, summing to 68 min.", "r²SCAN single point with band energies (96 atoms, 8 k-points, bands at 17 k-points, cell with vacuum): 2.3 min on 16 vCPUs (AMD EPYC).", "r²SCAN single point with band energies (16 atoms, 54 k-points, bands at 1 k-point): 11 s on 4 vCPUs (AMD EPYC).", "r²SCAN single point with band energies (192 atoms, 16 k-points, bands at 12 k-points, cell with vacuum): 15 min on 32 vCPUs (Intel Xeon).", "HSE06 single point with band energies (16 atoms, 54 k-points, bands at 1 k-point): 27 s on 16 vCPUs (AMD EPYC).", "HSE06 single point (64 atoms, 6 k-points, cell with vacuum): 10 min on 16 vCPUs (Intel Xeon).", "Together these used 50 vCPU-hours.", "These runs were for 7 cuts of its faces together."]}}